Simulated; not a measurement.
{"conductor": "Mo (bcc)", "boundary": "Σ21 (541)[-111] symmetric tilt boundary", "disorientation_deg": 21.8, "series": ["The resistance of grain boundaries in Mo (bcc): symmetric tilt about [-111]", "The resistance of the Σ21 (541)[-111] symmetric tilt boundary in cubic conductors"], "method": "Landauer transmission at zero bias between two semi-infinite perfect crystals, from plane-wave PAW DFT in our DFT code, in r²SCAN, PBEsol and LAK (the meta-GGA of Lebeda, Aschebrock and Kümmel), all on one structure. The junction's potential comes from a slab of 100 atoms, with about 15 Å or more of each crystal, k-points that span 38 Å or more, a Gaussian smearing of 0.1 eV and no search for lower electronic states. The program then solved that slab again with Fermi–Dirac occupations at 300 K, on k-points that it chose for an error of 1% in the resistance (210 inequivalent ones in r²SCAN, where the table of runs counts the first run's). Each crystal's potential comes from a bulk run of its own. The plane waves fade out smoothly around 450 eV in r²SCAN, 300 eV in PBEsol and 570 eV in LAK. The conductance per area, G, is averaged over the electrons' energies at 300 K, with the atoms at rest, and is summed over 852 inequivalent k-points in r²SCAN, which the program refined. With G₁ and G₂ the perfect crystals' ballistic conductances, the specific resistance is 1/G − (1/G₁ + 1/G₂)/2, a formula that takes the arriving electrons' directions to be randomised. 1 fΩ m² is 10⁻¹⁵ Ω m².", "structure_found_by": "The clean boundary is flat, ordered and at 0 K. 1,196 trials on interatomic potentials, ranked by the learned potential PET-MAD, proposed its forms. r²SCAN relaxed the best in a periodic bicrystal, whose boundaries are about 13 Å apart, and this is the lowest that ended soundly, or the simplest that ties with it. It was then set between two perfect crystals at r²SCAN's lattice, which were held at the offset of that bicrystal's grains, and r²SCAN relaxed the 19 Å between them again, in a slab with about 7 Å or more of each.", "tests": "On 15 ordered grain boundaries in 11 conductors, 25 Å of each crystal in the slab changed the resistance by at most 0.5%. Relaxing a region about 10 Å thicker around each of those boundaries changed its resistance by at most 2%. As a second code, SIESTA with TBtrans repeated 200 of our smaller ordered boundaries in PBEsol, on the same structures and by the same formula. Of those, 95 had a guest, and 183 were drawn at random. It gave no result on 2 more. Our DFT code's whole resistance differed from SIESTA's by a median 1.3%, and by at most 20%.", "lab_check": "This method missed its lab check. As a share of what measured polycrystals show for each boundary crossed, which is itself uncertain by up to twofold, the median resistance of clean coincidence boundaries was about 90% in Al, 20% in Cu and 20% in Ni. Against less certain measurements it was about 50% in Au and 80% in Mo. Aluminium's coherent twin resisted 9 times as much as in its one measurement, in each of two programs. Earlier studies by this method missed too, as real boundaries in bulk metals resisted more than the calculated ones.", "doubts": ["Some of these results are doubtful; see the notes after them."], "results": {"r²SCAN": {"specific_resistance_fOhm_m2": 0.731, "conductance_per_fOhm_m2": 0.6324, "perfect_crystal's_ballistic_conductance_per_fOhm_m2": 1.18, "percent_of_channels_reflected": 46.2, "program's_estimate_of_the_k_sum's_error_in_the_conductance_percent": 0.7}, "PBEsol": {"specific_resistance_fOhm_m2": 0.695, "conductance_per_fOhm_m2": 0.6594, "perfect_crystal's_ballistic_conductance_per_fOhm_m2": 1.22, "percent_of_channels_reflected": 45.8, "program's_estimate_of_the_k_sum's_error_in_the_conductance_percent": 0.7}, "LAK": {"specific_resistance_fOhm_m2": 0.774, "conductance_per_fOhm_m2": 0.6028, "perfect_crystal's_ballistic_conductance_per_fOhm_m2": 1.13, "percent_of_channels_reflected": 46.7, "program's_estimate_of_the_k_sum's_error_in_the_conductance_percent": 0.8}}, "range_across_methods_as_percent_of_their_mean": 10.8, "resistivity_that_one_such_boundary_across_a_line_every_10_nm_would_add_uOhm_cm": {"r²SCAN": 7.31, "PBEsol": 6.95, "LAK": 7.74}, "copper_calculated_likewise": {"boundary": "Σ5 (210)[001] symmetric tilt boundary", "specific_resistance_fOhm_m2": {"r²SCAN": 0.142, "PBEsol": 0.14, "LAK": 0.146}, "this_boundary's_over_that": {"r²SCAN": 5.1, "PBEsol": 5.0, "LAK": 5.3}}, "the_boundary": {"about": "In r²SCAN, for the clean boundary in the periodic bicrystal. A bond joins atoms within 3.8 Å. An atom is disturbed if its neighbours lie, as a root mean square, over a tenth of the shortest bond from their places in either grain.", "lattice_constants_A": [3.151, 3.151, 3.151], "energy_J_m2": 1.944, "excess_volume_A3_per_A2": 0.18, "repeat's_area_A2": 32.2, "the_boundary's_plane_is": "a glide plane", "disturbed_atoms_per_nm2": 31.1, "net_bonds_missing_per_nm2": 0.0, "shortest_distances_A": {"bicrystal": {"Mo–Mo": 2.45}, "bulk": {"Mo–Mo": 2.73}}}, "its_electrons": {"method": "r²SCAN", "percent_reflected_at_0.15_eV_below_the_Fermi_level_at_it_and_0.15_eV_above": [45, 46, 48], "least_and_most_Bader_charge_e": {"between_the_crystals": {"Mo": [-0.1, 0.07]}, "in_the_lower_crystal": {"Mo": 0.01}}}, "structure": {"repeat_in_the_plane_A": [[2.7287, 0.0, 0.0], [0.0, 11.7891, 0.0]], "lower_crystal": {"fills_the_heights_below_A": 3.494, "vectors_A": [[2.7287, 0.0, 0.0], [0.0, 11.7891, 0.0], [-0.9096, 2.5262, 0.4862]], "atoms_A": [["Mo", 2.501, 7.579, 6.168]]}, "atoms_between_A": [["Mo", 1.598, 6.737, 3.747], ["Mo", 0.685, 9.247, 4.223], ["Mo", 2.496, -0.016, 4.699], ["Mo", 1.584, 2.523, 5.185], ["Mo", 0.664, 5.051, 5.694], ["Mo", 2.492, 7.558, 6.194], ["Mo", 1.598, 10.066, 6.638], ["Mo", 0.683, 0.826, 7.109], ["Mo", 2.479, 3.38, 7.6], ["Mo", 1.569, 5.904, 8.175], ["Mo", 0.69, 8.398, 8.659], ["Mo", 2.539, 10.911, 9.011], ["Mo", 1.579, 1.71, 9.498], ["Mo", 0.615, 4.159, 10.031], ["Mo", 2.479, 6.785, 10.705], ["Mo", 1.689, 9.306, 11.09], ["Mo", 0.778, 0.081, 11.288], ["Mo", 2.364, 2.358, 12.172], ["Mo", 1.359, 4.849, 12.33], ["Mo", -0.005, 10.743, 13.314], ["Mo", 0.999, 8.253, 13.473], ["Mo", 2.142, 5.976, 14.356], ["Mo", 0.325, 3.412, 14.554], ["Mo", 1.115, 0.891, 14.939], ["Mo", 1.979, 10.053, 15.613], ["Mo", 0.215, 7.605, 16.146], ["Mo", 1.175, 5.016, 16.634], ["Mo", 2.055, 2.504, 16.985], ["Mo", 0.205, 0.01, 17.469], ["Mo", 1.115, 9.275, 18.044], ["Mo", 2.047, 6.721, 18.535], ["Mo", 0.234, 4.171, 19.006], ["Mo", 1.127, 1.663, 19.451], ["Mo", 2.028, 10.945, 19.95], ["Mo", 0.219, 8.418, 20.46], ["Mo", 1.132, 5.878, 20.945], ["Mo", 2.05, 3.353, 21.421], ["Mo", 0.234, 0.842, 21.897]], "upper_crystal": {"fills_the_heights_above_A": 22.15, "vectors_A": [[-2.7287, 0.0, 0.0], [0.0, -11.7891, 0.0], [0.9096, -2.5262, 0.4862]], "atoms_A": [["Mo", 0.227, 4.21, 18.99]]}}, "notes_on_the_results": {"doubts": ["In the transmission's longer slab r²SCAN leaves a force of 0.12 eV/Å on a relaxed atom."]}, "run_times": ["r²SCAN relaxation between two leads, in our DFT code (66 atoms): 12 s on one H200.", "r²SCAN transmission in our DFT code (100 atoms): 242 s on one H200.", "PBEsol transmission in our DFT code (100 atoms): 170 s on one H200.", "LAK transmission in our DFT code (100 atoms): 307 s on one H200."]}